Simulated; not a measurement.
{"material": "I4/mmm TiAl₃(112) on P6₃/mmc Ti₂AlN(0001)", "family": "joints between two conductors", "design": {"substrate": "Ti2AlN", "film": "TiAl3", "fit": 1}, "method": "One abrupt interface between two stoichiometric slabs in vacuum, at 0 K, with the film strained to the substrate. Indices are on the axes of each space group's standard setting. Each crystal was relaxed beforehand in r²SCAN+rVV10 in VASP. The learned potential PET-MAD ranked its faces and endings, and with D3 chose the arrangement, and but for magnetic metals and some other magnets set the film's thinning and inner displacements and each slab's far face, which DFT holds as they are. r²SCAN+rVV10 in our DFT code (PAW, 480 eV, dipole correction) relaxed up to 6 Å on each side of the interface, and the same atoms of each slab alone, for up to three pairs of endings. The values are those of the pair with the highest work of separation less the cost of its two cuts, which is the potential's less what the bare slabs gain in DFT.", "check_against_measurements": {"summary": "The works were compared with published values for 30 pairs. The 6 pairs of solid elements, whose values rest on estimated surface energies, were 0.27 J/m² off (root mean square), but the 24 of a metal on a carbide, nitride or boride, mostly measured as liquid drops and then raised by 28% (the median by which the solid metals' calculated surface energies exceed their liquids' measured surface tensions), were 1.3 J/m² too high on average, and their differences hardly beat predicting none (1.15 against 1.26 J/m²). The work functions of 41 faces, nearly all of elements, were 0.31 eV off, and 0.11 eV too low on average. Works between other compounds, and the distance, are unchecked. About a fifth of the library was added after this comparison: most of its magnets, ordered alloys and semimetals, every crystal of over 24 atoms, and those with Pr, Nd or a noble gas.", "properties": {"work of separation": {"bar": "missed, with an error in a change of 1.18 J/m², against a bar of 0.45 and 1.44 for predicting no change", "least_change_taken_as_resolved": "1.45 J/m²"}, "contact potential": {"bar": "missed, with an error in a change of 0.41 eV, against a bar of 0.30 and 0.82 for predicting no change", "least_change_taken_as_resolved": "0.45 eV"}}}, "warnings": ["Nothing tests whether the two crystals would react, or whether this interface could be grown. Other faces, endings or oxygen contents can give very different values."], "substrate": {"formula": "Ti2AlN", "space_group": "P6_3/mmc", "lattice_lengths_A": [2.975, 2.975, 13.605], "face": "(0001)", "cells_in_the_ending": 1, "outer_planes_before_relaxing": "Ti, N at 1.2 Å, Ti at 2.3 Å", "bare_work_function_eV": 4.88}, "film": {"formula": "TiAl3", "space_group": "I4/mmm", "lattice_lengths_A": [3.816, 3.816, 8.548], "face": "(112)", "cells_in_the_ending": 1, "outer_planes_before_relaxing": "TiAl₃, TiAl₃ at 2.3 Å", "note": "The lattice lengths are the unstrained crystal's, and the bare levels the strained film's.", "bare_work_function_eV": 4.3}, "fit": "3 cells of TiAl₃(112) on 10 of Ti₂AlN(0001), with [1-10] along [1-100], in 76.7 Å² and 152 atoms; the film is strained by −1.9% and −4.5% in the plane and +0.5% along its normal", "values": {"work_of_separation_J_per_m2": 4.12, "shortest_distance_across_A": 2.58, "contact_potential_eV": -0.58}, "standard_errors": {}, "definitions": {"work_of_separation_J_per_m2": "The energy to part the interface into two relaxed slabs, with the film still strained.", "shortest_distance_across_A": "The shortest distance between an atom of the substrate and one of the film.", "contact_potential_eV": "The film's work function less the substrate's, on the bare faces that join."}, "search": ["the learned potential PET-MAD, with D3's dispersion, relaxed 32 placings of 2 pairs of endings, and has a work of separation of 4.65 J/m² for this one", "Ti₂AlN ends, before relaxing and in one cell of its face, in Ti, N at 1.2 Å, Ti at 2.3 Å", "TiAl₃ ends, before relaxing and in one cell of its face, in TiAl₃, TiAl₃ at 2.3 Å"], "other_endings": [], "bonding": "shortest distance across 2.58 Å (Ti–Ti, the film's atom first); contacts within 1.17 times their covalent radii and 0.7 Å of both atoms' shortest: Ti–Ti 6.5 per nm² at 2.58–3.30 Å, Al–Ti 26.1 per nm² at 2.59–3.26 Å", "structure": {"cell_A": [[0.0, 5.153, 0.0], [-14.876, 0.0, 0.0], [0.0, 0.0, 38.4]], "symbols": "Al Ti N Ti Al Ti N Ti Al Ti N Ti Al Ti N Ti Al Ti N Ti Al Ti N Ti Al Ti N Ti Al Ti N Ti Al Ti N Ti Al Ti N Ti Al Ti N Ti Al Ti N Ti Al Ti N Ti Al Ti N Ti Al Ti N Ti Al Ti N Ti Al Ti N Ti Al Ti N Ti Al Ti N Ti Al Ti N Ti Ti Al Al Al Ti Al Al Al Ti Al Al Al Ti Al Al Al Ti Al Al Al Ti Al Al Al Ti Al Al Al Ti Al Al Al Ti Al Al Al Ti Al Al Al Ti Al Al Al Ti Al Al Al Ti Al Al Al Ti Al Al Al Ti Al Al Al Ti Al Al Al Ti Al Al Al Ti Al Al Al", "substrate_atoms": 80, "positions_from_the_learned_potential_A": [[-11.9, 1.71, 6.61], [-10.41, 0.86, 8.83], [-11.9, 0.0, 10.0], [-11.9, 1.72, 11.17], [-10.41, 0.86, 13.37], [-11.89, 1.72, 15.62], [-11.91, 5.15, 16.77], [-10.41, 0.86, 17.95], [-13.39, 4.29, 6.61], [-11.9, 3.43, 8.83], [-13.39, 2.58, 10.0], [-13.39, 4.29, 11.17], [-11.9, 3.44, 13.37], [-13.38, 4.29, 15.6], [-13.41, 2.58, 16.76], [-11.97, 3.43, 17.93], [-8.92, 1.71, 6.61], [-7.44, 0.86, 8.83], [-8.93, 0.0, 10.0], [-8.93, 1.72, 11.17], [-7.44, 0.86, 13.37], [-8.94, 1.71, 15.61], [-8.93, 5.14, 16.75], [-7.45, 0.86, 17.85], [-10.41, 4.29, 6.61], [-8.93, 3.43, 8.83], [-10.41, 2.58, 10.0], [-10.41, 4.29, 11.17], [-8.93, 3.44, 13.37], [-10.42, 4.29, 15.62], [-10.42, 2.6, 16.81], [-8.86, 3.43, 17.88], [-5.95, 1.71, 6.61], [-4.46, 0.86, 8.83], [-5.95, 0.0, 10.0], [-5.95, 1.72, 11.17], [-4.46, 0.86, 13.37], [-5.95, 1.72, 15.58], [-5.95, 5.15, 16.74], [-4.46, 0.86, 17.87], [-7.44, 4.29, 6.61], [-5.95, 3.43, 8.83], [-7.44, 2.58, 10.0], [-7.44, 4.29, 11.17], [-5.95, 3.44, 13.37], [-7.43, 4.28, 15.59], [-7.4, 2.58, 16.75], [-5.85, 3.44, 17.93], [-2.97, 1.71, 6.61], [-1.49, 0.86, 8.83], [-2.98, 0.0, 10.0], [-2.98, 1.72, 11.17], [-1.49, 0.86, 13.37], [-2.99, 1.72, 15.56], [-2.98, 5.15, 16.72], [-1.48, 0.86, 17.76], [-4.46, 4.29, 6.61], [-2.98, 3.43, 8.83], [-4.46, 2.58, 10.0], [-4.46, 4.29, 11.17], [-2.98, 3.44, 13.37], [-4.46, 4.29, 15.58], [-4.45, 2.57, 16.71], [-2.99, 3.44, 17.93], [-14.87, 1.71, 6.61], [-13.39, 0.86, 8.83], [-0.0, 0.0, 10.0], [-0.0, 1.72, 11.17], [-13.39, 0.86, 13.37], [-14.86, 1.72, 15.57], [-0.0, 5.14, 16.71], [-13.41, 0.85, 17.91], [-1.49, 4.29, 6.61], [-0.0, 3.43, 8.83], [-1.49, 2.58, 10.0], [-1.49, 4.29, 11.17], [-14.88, 3.44, 13.37], [-1.49, 4.28, 15.56], [-1.51, 2.57, 16.7], [-0.08, 3.44, 17.89], [-4.67, 3.43, 31.66], [-4.52, 0.85, 31.79], [-2.13, 2.16, 31.75], [-2.13, 4.69, 31.75], [-6.04, 0.85, 29.46], [-6.08, 3.43, 29.41], [-3.57, 4.72, 29.44], [-3.57, 2.14, 29.44], [-2.5, 3.43, 27.14], [-2.5, 0.85, 27.14], [-4.98, 2.14, 27.14], [-4.98, 4.71, 27.14], [-3.91, 0.85, 24.85], [-3.91, 3.43, 24.85], [-6.39, 4.72, 24.85], [-6.39, 2.14, 24.85], [-5.34, 3.43, 22.52], [-5.29, 0.85, 22.57], [-2.84, 2.15, 22.53], [-2.84, 4.71, 22.53], [-1.75, 0.85, 20.31], [-1.74, 3.43, 20.25], [-4.27, 4.69, 20.2], [-4.25, 2.16, 20.22], [-9.62, 3.43, 31.66], [-9.48, 0.85, 31.79], [-7.09, 2.16, 31.75], [-7.09, 4.69, 31.75], [-11.0, 0.85, 29.46], [-11.04, 3.43, 29.41], [-8.53, 4.72, 29.44], [-8.53, 2.14, 29.44], [-7.46, 3.43, 27.14], [-7.46, 0.85, 27.14], [-9.93, 2.14, 27.14], [-9.93, 4.71, 27.14], [-8.87, 0.85, 24.85], [-8.87, 3.43, 24.85], [-11.35, 4.72, 24.85], [-11.35, 2.14, 24.85], [-10.26, 3.43, 22.64], [-10.26, 0.85, 22.59], [-7.81, 2.14, 22.56], [-7.81, 4.72, 22.56], [-6.65, 0.86, 20.35], [-6.97, 3.44, 20.32], [-9.31, 4.74, 20.24], [-9.29, 2.11, 20.24], [-14.58, 3.43, 31.66], [-14.44, 0.85, 31.79], [-12.05, 2.16, 31.75], [-12.05, 4.69, 31.75], [-1.08, 0.85, 29.46], [-1.12, 3.43, 29.41], [-13.49, 4.72, 29.44], [-13.49, 2.14, 29.44], [-12.41, 3.43, 27.14], [-12.42, 0.85, 27.14], [-0.02, 2.14, 27.14], [-0.02, 4.71, 27.14], [-13.83, 0.85, 24.85], [-13.83, 3.43, 24.85], [-1.43, 4.72, 24.85], [-1.43, 2.14, 24.85], [-0.35, 3.43, 22.54], [-0.35, 0.85, 22.55], [-12.76, 2.14, 22.59], [-12.77, 4.73, 22.59], [-11.7, 0.87, 20.38], [-11.69, 3.44, 20.51], [-14.12, 4.73, 20.22], [-14.14, 2.13, 20.23]], "relaxed_positions_A": [[-11.9, 1.71, 6.61], [-10.41, 0.86, 8.83], [-11.9, 0.0, 10.0], [-11.9, 1.72, 11.17], [-10.41, 0.86, 13.37], [-11.9, 1.73, 15.65], [-11.9, 5.16, 16.8], [-10.41, 0.87, 17.96], [-13.39, 4.29, 6.61], [-11.9, 3.43, 8.83], [-13.39, 2.58, 10.0], [-13.39, 4.29, 11.17], [-11.9, 3.44, 13.37], [-13.38, 4.29, 15.62], [-13.41, 2.58, 16.79], [-11.97, 3.44, 18.02], [-8.92, 1.71, 6.61], [-7.44, 0.86, 8.83], [-8.93, 0.0, 10.0], [-8.93, 1.72, 11.17], [-7.44, 0.86, 13.37], [-8.93, 1.72, 15.62], [-8.93, 5.15, 16.78], [-7.45, 0.87, 17.9], [-10.41, 4.29, 6.61], [-8.93, 3.43, 8.83], [-10.41, 2.58, 10.0], [-10.41, 4.29, 11.17], [-8.93, 3.44, 13.37], [-10.42, 4.29, 15.64], [-10.41, 2.6, 16.83], [-8.85, 3.44, 17.93], [-5.95, 1.71, 6.61], [-4.46, 0.86, 8.83], [-5.95, 0.0, 10.0], [-5.95, 1.72, 11.17], [-4.46, 0.86, 13.37], [-5.95, 1.72, 15.61], [-5.94, 5.16, 16.77], [-4.46, 0.85, 17.92], [-7.44, 4.29, 6.61], [-5.95, 3.43, 8.83], [-7.44, 2.58, 10.0], [-7.44, 4.29, 11.17], [-5.95, 3.44, 13.37], [-7.43, 4.29, 15.61], [-7.4, 2.59, 16.77], [-5.86, 3.44, 17.97], [-2.97, 1.71, 6.61], [-1.49, 0.86, 8.83], [-2.98, 0.0, 10.0], [-2.98, 1.72, 11.17], [-1.49, 0.86, 13.37], [-2.98, 1.72, 15.58], [-2.98, 5.15, 16.74], [-1.48, 0.86, 17.82], [-4.46, 4.29, 6.61], [-2.98, 3.43, 8.83], [-4.46, 2.58, 10.0], [-4.46, 4.29, 11.17], [-2.98, 3.44, 13.37], [-4.46, 4.29, 15.6], [-4.45, 2.57, 16.75], [-2.99, 3.43, 17.97], [-14.87, 1.71, 6.61], [-13.39, 0.86, 8.83], [-0.0, 0.0, 10.0], [-0.0, 1.72, 11.17], [-13.39, 0.86, 13.37], [-14.86, 1.72, 15.58], [0.0, 5.14, 16.74], [-13.4, 0.86, 17.95], [-1.49, 4.29, 6.61], [-0.0, 3.43, 8.83], [-1.49, 2.58, 10.0], [-1.49, 4.29, 11.17], [-14.88, 3.44, 13.37], [-1.49, 4.28, 15.58], [-1.51, 2.58, 16.73], [-0.07, 3.43, 17.92], [-4.68, 3.43, 31.76], [-4.53, 0.85, 31.89], [-2.14, 2.17, 31.85], [-2.14, 4.7, 31.84], [-6.05, 0.86, 29.55], [-6.09, 3.43, 29.5], [-3.58, 4.72, 29.54], [-3.58, 2.14, 29.54], [-2.51, 3.43, 27.23], [-2.51, 0.86, 27.23], [-4.99, 2.15, 27.24], [-4.99, 4.72, 27.24], [-3.92, 0.86, 24.94], [-3.92, 3.43, 24.94], [-6.4, 4.72, 24.94], [-6.4, 2.14, 24.94], [-5.34, 3.43, 22.58], [-5.31, 0.86, 22.65], [-2.84, 2.15, 22.62], [-2.85, 4.72, 22.61], [-1.76, 0.86, 20.38], [-1.76, 3.44, 20.31], [-4.26, 4.69, 20.26], [-4.25, 2.15, 20.29], [-9.63, 3.43, 31.76], [-9.49, 0.85, 31.89], [-7.1, 2.17, 31.85], [-7.1, 4.7, 31.84], [-11.01, 0.86, 29.55], [-11.05, 3.43, 29.5], [-8.54, 4.72, 29.54], [-8.54, 2.14, 29.54], [-7.47, 3.43, 27.23], [-7.47, 0.86, 27.23], [-9.95, 2.15, 27.24], [-9.94, 4.72, 27.24], [-8.88, 0.86, 24.94], [-8.88, 3.43, 24.94], [-11.36, 4.72, 24.94], [-11.36, 2.14, 24.94], [-10.26, 3.43, 22.71], [-10.28, 0.85, 22.66], [-7.81, 2.14, 22.64], [-7.81, 4.72, 22.64], [-6.63, 0.85, 20.4], [-7.01, 3.43, 20.35], [-9.33, 4.73, 20.3], [-9.31, 2.11, 20.28], [-14.59, 3.43, 31.76], [-14.45, 0.85, 31.89], [-12.06, 2.17, 31.85], [-12.06, 4.7, 31.84], [-1.09, 0.86, 29.55], [-1.13, 3.43, 29.5], [-13.5, 4.72, 29.54], [-13.5, 2.14, 29.54], [-12.43, 3.43, 27.23], [-12.43, 0.86, 27.23], [-0.03, 2.15, 27.24], [-0.03, 4.72, 27.24], [-13.84, 0.86, 24.94], [-13.84, 3.43, 24.94], [-1.44, 4.72, 24.94], [-1.44, 2.14, 24.94], [-0.35, 3.43, 22.6], [-0.38, 0.86, 22.64], [-12.77, 2.14, 22.69], [-12.77, 4.73, 22.68], [-11.71, 0.87, 20.41], [-11.72, 3.44, 20.6], [-14.12, 4.72, 20.27], [-14.14, 2.13, 20.29]], "largest_force_eV_per_A": 0.018}, "run_times": ["structure search with the learned potential PET-MAD and D3 (152 atoms): 173 s on 16 vCPUs (AMD EPYC).", "r²SCAN+rVV10 relaxation of a slab in our DFT code, 3 runs (72 to 152 atoms): 44 to 297 s each on 16 vCPUs (AMD EPYC, Intel Xeon).", "r²SCAN+rVV10 single point of a slab in our DFT code, 3 runs (72 to 152 atoms): 29 to 117 s each on 16 vCPUs (AMD EPYC, Intel Xeon)."]}